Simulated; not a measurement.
{"formula": "Sc3CuGa2", "space_group": "P-3m1", "property": "plasma frequency and Fermi velocity", "method": {"name": "r²SCAN", "program": "The DFT code and BoltzTraP2 26.3.1", "known_error": "In our tests on 28 metals, its plasma frequencies missed the measured ones by 13% in the median and were mostly too high, most of all in the magnets Fe and FeSn, at 1.7 and 2.6 times the measured."}, "notes": ["BoltzTraP2 interpolated the bands from 846 irreducible k-points. The sums over the Fermi surface are at 300 K, without spin–orbit coupling. The plasma frequency is Drude's, unscreened. All electrons are taken to have one mean free path λ, which isn't calculated. Correlations that make electrons heavier are left out."], "values": {"plasma_frequency_eV": 2.64, "rms_fermi_velocity_1e5_m_per_s": 2.98, "resistivity_times_mean_free_path_1e-16_ohm_m2": 23.1, "lowest_plasma_frequency_eV": 2.51, "highest_plasma_frequency_eV": 2.71, "resistivity_times_mean_free_path_along_best_axis_1e-16_ohm_m2": 22.2, "resistivity_times_mean_free_path_along_worst_axis_1e-16_ohm_m2": 25.1}, "structure": {"cell": {"a": 4.679, "c": 11.483}, "sites": [["Sc", "2c", 0, 0, 0.2465], ["Sc", "2d", "1/3", "2/3", 0.0811], ["Sc", "2d", "1/3", "2/3", 0.5849], ["Cu", "2d", "1/3", "2/3", 0.8262], ["Ga", "1a", 0, 0, 0], ["Ga", "1b", 0, 0, 0.5], ["Ga", "2d", "1/3", "2/3", 0.3256]], "relaxed_in": "r²SCAN", "starting_structure": "a calculated one from the Alexandria database"}, "ground_state": {"method": "r²SCAN", "program": "dft", "energy_above_hull_meV_per_atom": 32, "magnetic_order": "none"}, "notes_on_the_results": {"notes": ["The plasma frequency is 2.71 eV in the ab plane and 2.51 along c, with a root mean square of 2.64. On their own k-mesh, these sums have 0.55 states per eV and atom at the Fermi level.", "The resistivity times λ is 22.2 × 10⁻¹⁶ Ω m² in the ab plane and 25.1 along c, with a harmonic mean of 23.1."]}, "run_times": {"this_property": ["r²SCAN single point with band energies (12 atoms, 243 k-points, bands at 50 k-points): 19 s on 4 vCPUs (AMD EPYC).", "r²SCAN single point with band energies, 6 runs (12 atoms, 243 k-points): from 8 s (bands at 119 k-points) to 28 s (bands at 846 k-points) on 16 vCPUs (AMD EPYC), summing to 1.9 min.", "BoltzTraP2, band interpolation and Boltzmann transport, 4 runs (12 atoms, 7 bands): from 4 s (50 irreducible k-points) to 8 s (846 irreducible k-points) on 4 vCPUs (AMD EPYC), summing to 22 s.", "Together these used 34 vCPU-minutes."]}}